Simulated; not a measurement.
{"formula": "Na2CdCl4", "space_group": "Pbam", "property": "elastic stiffness", "method": {"name": "r²SCAN, from the stresses under strains of about 1% with the atoms relaxed, at 0 K", "program": "dft", "known_error": "In our tests of r²SCAN on semiconductors and insulators without moments, the bulk modulus was typically 6% from the measured one (167 crystals), and the shear modulus 4%, mostly too high (57)."}, "notes": ["The constants are the independent ones, in Voigt's notation, with x along a and y in the plane of a and b.", "The first three moduli are a polycrystal's, as Hill's means of Reuss's and Voigt's bounds, and they give the sound speeds and the Debye temperature. The hydrostatic bulk modulus is a single crystal's, in the limit of zero pressure. The minimum conductivity is Cahill's estimate of what vibrations alone would carry in the same solid fully disordered, at high temperature, and isn't the crystal's.", "An elastically stable crystal can still have unstable vibrations.", "The remaining notes are on the crystal's structure and ground state.", "The gap of a halide in r²SCAN is typically 25 to 35% too narrow, by our tests."], "caution": "The crystal's structure or ground state is in some doubt; see the notes after the results.", "values": {"bulk_modulus_GPa": 28.8, "shear_modulus_GPa": 12.3, "young_modulus_GPa": 32.2, "poisson_ratio": 0.31, "elastically_stable": true, "elastic_constants_GPa": {"C11": 50.4, "C12": 21.9, "C13": 17.9, "C22": 37.3, "C23": 21.5, "C33": 50.1, "C44": 15.6, "C55": 9.5, "C66": 12.4}, "density_g_per_cm3": 3.02, "hydrostatic_bulk_modulus_GPa": 28.6, "bulk_modulus_bounds_GPa": [28.6, 28.9], "shear_modulus_bounds_GPa": [11.9, 12.6], "universal_anisotropy_index": 0.3, "bulk_over_shear_modulus": 2.35, "young_moduli_along_x_y_z_GPa": [36.8, 23.5, 37.0], "linear_compressibilities_along_x_y_z_per_TPa": [9.61, 15.5, 9.89], "longitudinal_sound_speed_km_per_s": 3.86, "transverse_sound_speed_km_per_s": 2.01, "mean_sound_speed_km_per_s": 2.25, "debye_temperature_K": 234, "minimum_lattice_thermal_conductivity_W_per_m_K": 0.53}, "structure": {"cell": {"a": 7.002, "b": 11.986, "c": 3.928}, "sites": [["Na", "4g", 0.0877, 0.3178, 0], ["Cd", "2b", 0, 0, 0.5], ["Cl", "4g", 0.2478, 0.0434, 0], ["Cl", "4h", 0.1254, 0.7964, 0.5]], "relaxed_in": "r²SCAN", "starting_structure": "a calculated one from the Materials Project"}, "ground_state": {"method": "r²SCAN", "program": "dft", "energy_above_hull_meV_per_atom": 5, "magnetic_order": "none"}, "notes_on_the_results": {"notes": ["The remaining notes are on the crystal's structure and ground state.", "Learned potentials relaxed some other structures of this formula and put them higher, and DFT didn't calculate them, so one may still be lower."]}, "run_times": {"this_property": ["r²SCAN relaxation in a fixed cell for the elastic constants, 5 runs (14 atoms, 60 k-points): from 9 s (1 step) to 40 s (4 steps) on 4 vCPUs (Intel Xeon), summing to 2.4 min.", "r²SCAN relaxation in a fixed cell for the elastic constants, 2 runs (14 atoms, 60 k-points, 4 steps): 9 s each on 16 vCPUs.", "Together these used 14 vCPU-minutes."]}}